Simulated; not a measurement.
{"material": "amorphous SiO₂/largely crystalline HfO₂ with an oxide layer of 50% Mg and 50% Nb, at 10.9×10¹⁴ cations/cm²", "family": "thinner and thicker dipole layers between amorphous silica and largely crystalline hafnia", "design": {"dopant": "Mg", "codopant": "Nb", "share": 50, "cations": 12}, "added_cations_1e14_per_cm2": {"Mg": 5.44, "Nb": 5.44}, "method": "Learned potentials made this structure. NEP89 quenched the two films, and PET-MAD relaxed them, and then, with every mass set to 25 u, melted the middle of the stack at 5000 K, held it at 3200 K for 4.5 ps, cooled it to 1400 K in 9 ps and then to 100 K, and relaxed it. r²SCAN at 500 eV (PAW, Γ point, dipole correction) then relaxed it for up to 12 steps, towards 0.12 eV/Å. Atoms tagged 0 stayed where the potentials put them, and those tagged 2 moved as one body. The undoped stacks' and crystalline oxides' values were calculated beforehand in the DFT code, with the same PAW files. A threshold shift is the vacuum step of a blank, which is the same stack with a layer of HfO₂, less this stack's. The blank's layer has as many cations as this one. What HSE06 adds to the blank is taken from a blank with eight. No cell was tested for whether bonds still join the silica to the hafnia.", "check_against_measurements": "At this dose the method failed its check. With La, Al and Y, mean shifts from the blank were 0.37 V off, where predicting no shift gives 0.29, though the three came out in the measured order. From the stack with no layer, which wasn't the check's zero, they were 0.20 V off. The measured values were interpolated or scaled from other doses, and the other elements and quantities are unchecked at this one. Measured with Mg alone, in other stacks: −0.2 V (Ritzenthaler et al., ICICDT 2015) and −0.5 V (Sato et al., VLSI Symposium 2008), both at unknown doses. No measured shift was compared for Nb.", "limits": "There is no silicon channel, gate metal or fixed charge, and the layer was put at the interface by hand. The potentials have no explicit long-range electrostatics. PET-MAD's energies favour large dipoles more than r²SCAN's do, so it probably exaggerates differences between layers. The slab's free faces can set its gap. The melt's height is fixed by an assumed volume for each oxide, which the added thickness mostly repeats.", "note": "This is one small glass. Its step scatters from glass to glass by 0.6 to 1.2 V, depending on the layer, so only the mean of many is a prediction. A state's shares are as the DFT code divides it among the atoms, and another division would give other shares.", "zero_of_the_shifts": "The blank only adds HfO₂ to HfO₂, which should shift nothing, yet its vacuum step lies 0.41 ± 0.05 V from that of the stack with no layer, for an unknown cause. So the zero of these shifts is unsure by about that much, and those from the blank were mostly more negative than the measured ones. This layer's mean shift is negative from the blank and positive from the stack with no layer, so the calculation doesn't show which way it moves a threshold.", "threshold_shift_of_all_cells_V": {"mean": -0.16, "standard_error": 0.075, "cells": 128, "mean_from_the_stack_with_no_layer": 0.25}, "r2SCAN": {"vacuum_step_hafnia_less_silica_eV": -0.346, "slab_gap_eV": 3.096, "highest_filled_state_shares": {"O": 0.95, "Si": 0.0, "Hf": 0.05, "Nb": 0.0, "Mg": 0.0}, "lowest_empty_state_shares": {"O": 0.31, "Si": 0.0, "Hf": 0.05, "Nb": 0.63, "Mg": 0.0}, "threshold_shift_V": -0.993, "largest_force_left_eV_per_angstrom": 0.119, "dopants": {"Mg": {"effective_coordination_number": 4.76, "oxygen_bond_angstrom": 2.06, "share_of_its_oxygens_on_Si": 0.31, "share_of_its_oxygens_on_Hf": 0.55}, "Nb": {"effective_coordination_number": 4.27, "oxygen_bond_angstrom": 1.901, "share_of_its_oxygens_on_Si": 0.19, "share_of_its_oxygens_on_Hf": 0.58}}, "Si_O_Si_bridges": 43, "oxygens_on_one_Si": 10, "O_O_bonds": 0}, "structure_from_the_learned_potentials": {"cell_angstrom": [10.5, 10.5, 30.0], "elements": "O O O O O O O O O O Si O O Si O Si O Si Si Si O O Si O Si Si O O O O O O O O O Si Si Si Si O O O O Si Si Si Si O O O O O O Si O Si Si Si O Si Si O O O Si O O O O O O O Hf O O Hf O O O Hf Hf O Hf O Hf Hf Hf Hf O Hf O O Hf O O O Hf Hf Hf O O O O O O O O O O O O Hf Hf O Hf Hf O O O Hf O O Hf O O O O O Hf O O O O O O Hf O O Hf O O O O Hf O Nb O Nb O Nb O O O O O Nb Nb Mg O O Mg O O O Mg Nb O O O O O Mg O O O Mg Mg", "tags": "000000101001100110010111001110000001011111110011010100101011101010111111111211222211112211212122112222211112221211221211111121212122122122112222111111111111111111111111111111111", "positions_angstrom": [[5.554, 1.892, 6.185], [6.562, 4.452, 5.677], [10.26, 9.547, 7.623], [0.335, 1.472, 8.741], [4.855, 10.169, 7.55], [3.696, 0.195, 5.209], [6.727, 3.897, 12.106], [0.95, 10.071, 5.296], [1.368, 9.042, 12.793], [6.982, 8.707, 7.651], [5.445, 3.518, 6.48], [3.867, 9.626, 14.777], [4.666, 0.829, 11.52], [2.313, 3.588, 6.113], [0.058, 5.784, 7.888], [3.613, 6.937, 9.484], [2.976, 5.519, 12.087], [0.138, 5.9, 6.274], [1.889, 1.726, 8.345], [4.089, 6.722, 12.211], [4.656, 7.613, 8.455], [2.023, 6.989, 9.109], [4.042, 8.02, 15.038], [9.17, 10.432, 15.463], [2.177, 0.62, 5.669], [10.296, 10.442, 8.951], [8.277, 1.983, 13.658], [2.207, 0.943, 12.213], [7.979, 3.442, 9.271], [8.821, 9.131, 5.592], [3.919, 3.954, 6.022], [5.776, 3.847, 8.069], [0.394, 7.495, 5.924], [2.238, 0.575, 7.278], [6.264, 9.827, 5.409], [6.089, 0.131, 11.068], [7.304, 8.705, 6.037], [3.237, 1.539, 11.156], [0.802, 5.894, 9.337], [9.499, 8.361, 11.769], [8.762, 0.566, 9.32], [6.67, 5.663, 10.135], [3.866, 7.67, 10.912], [2.944, 4.558, 10.759], [7.601, 5.665, 6.12], [6.919, 4.729, 8.873], [8.3, 2.013, 10.016], [6.804, 10.309, 12.468], [7.612, 5.646, 7.742], [3.936, 5.343, 9.707], [9.173, 5.46, 5.673], [9.778, 0.201, 12.647], [2.057, 3.175, 7.661], [10.387, 9.056, 6.08], [0.481, 9.813, 10.274], [5.102, 0.3, 6.066], [6.807, 5.4, 11.75], [5.566, 8.991, 8.415], [1.503, 4.554, 10.001], [0.151, 9.507, 11.86], [9.671, 1.871, 12.765], [7.103, 7.134, 5.582], [5.611, 6.293, 12.4], [1.957, 2.213, 5.247], [9.67, 6.763, 11.943], [1.336, 4.87, 5.763], [5.885, 9.525, 9.92], [8.224, 6.064, 12.281], [3.47, 3.148, 11.288], [10.242, 6.289, 10.495], [2.845, 1.391, 9.596], [6.845, 1.524, 10.619], [2.835, 0.591, 20.66], [9.699, 7.08, 18.99], [7.747, 10.073, 17.95], [1.212, 7.318, 23.258], [0.672, 5.304, 16.613], [8.171, 1.916, 21.099], [8.212, 5.952, 24.734], [9.962, 4.653, 24.363], [4.714, 2.069, 23.262], [4.714, 5.949, 24.731], [9.965, 0.549, 20.637], [3.1, 9.242, 19.665], [0.988, 3.441, 15.302], [8.032, 3.209, 19.386], [6.46, 9.901, 24.36], [6.465, 4.656, 24.361], [1.832, 6.988, 18.285], [4.722, 8.123, 19.196], [6.46, 8.429, 22.969], [1.174, 1.976, 20.896], [1.211, 2.067, 23.263], [9.706, 1.846, 19.008], [1.211, 8.758, 24.784], [8.21, 0.7, 24.738], [6.597, 5.873, 20.666], [1.16, 2.929, 18.871], [9.96, 9.903, 24.362], [2.963, 3.178, 22.977], [9.962, 3.179, 22.975], [8.209, 8.758, 24.781], [4.715, 3.509, 24.788], [6.433, 1.762, 19.016], [0.732, 2.424, 16.971], [4.696, 1.404, 21.114], [0.965, 7.126, 21.106], [4.708, 0.7, 24.733], [9.962, 8.428, 22.971], [2.962, 8.43, 22.971], [8.255, 4.626, 20.71], [8.211, 7.317, 23.256], [4.666, 3.065, 18.528], [2.983, 1.823, 19.069], [4.711, 7.317, 23.257], [2.963, 4.653, 24.364], [4.375, 6.604, 17.82], [1.213, 5.948, 24.732], [8.11, 7.224, 21.069], [6.554, 0.599, 20.725], [1.184, 10.328, 15.188], [6.516, 10.354, 15.318], [6.309, 6.045, 16.836], [8.542, 6.721, 16.52], [8.213, 3.51, 24.788], [10.45, 4.498, 19.206], [9.959, 5.9, 22.776], [8.322, 9.912, 20.89], [8.212, 2.066, 23.263], [5.407, 7.363, 15.566], [1.211, 3.507, 24.791], [2.954, 0.651, 22.777], [9.455, 4.051, 15.121], [2.962, 5.902, 22.777], [9.958, 0.651, 22.778], [1.126, 8.33, 19.648], [4.711, 8.757, 24.784], [6.459, 0.651, 22.777], [8.165, 8.58, 19.388], [5.946, 4.184, 19.668], [1.209, 0.698, 24.736], [6.464, 5.901, 22.774], [6.465, 3.18, 22.974], [2.96, 9.904, 24.362], [8.087, 4.594, 17.834], [2.741, 5.818, 17.15], [6.73, 7.019, 18.76], [2.452, 0.316, 14.142], [2.689, 7.376, 15.735], [8.048, 9.918, 14.169], [2.749, 2.064, 14.807], [8.161, 8.157, 14.203], [4.85, 1.771, 16.973], [1.139, 9.948, 20.98], [10.473, 6.446, 13.327], [9.639, 5.727, 17.646], [7.687, 3.217, 15.225], [1.536, 7.463, 13.94], [9.335, 2.356, 11.249], [6.125, 9.314, 19.99], [6.433, 2.158, 12.694], [5.071, 9.482, 17.601], [3.606, 7.493, 13.519], [10.073, 9.592, 19.042], [9.382, 0.725, 17.261], [6.166, 0.335, 17.07], [4.906, 7.034, 20.916], [2.791, 4.235, 18.377], [0.387, 2.544, 13.542], [7.079, 5.067, 15.204], [7.821, 2.087, 16.698], [4.32, 3.139, 15.472], [5.977, 2.694, 14.524], [5.184, 4.333, 16.982], [2.75, 4.55, 15.585], [9.899, 5.828, 20.798], [8.672, 6.205, 14.503]]}, "structure_after_r2SCAN": {"cell_angstrom": [10.5, 10.5, 30.0], "elements": "O O O O O O O O O O Si O O Si O Si O Si Si Si O O Si O Si Si O O O O O O O O O Si Si Si Si O O O O Si Si Si Si O O O O O O Si O Si Si Si O Si Si O O O Si O O O O O O O Hf O O Hf O O O Hf Hf O Hf O Hf Hf Hf Hf O Hf O O Hf O O O Hf Hf Hf O O O O O O O O O O O O Hf Hf O Hf Hf O O O Hf O O Hf O O O O O Hf O O O O O O Hf O O Hf O O O O Hf O Nb O Nb O Nb O O O O O Nb Nb Mg O O Mg O O O Mg Nb O O O O O Mg O O O Mg Mg", "tags": "000000101001100110010111001110000001011111110011010100101011101010111111111211222211112211212122112222211112221211221211111121212122122122112222111111111111111111111111111111111", "positions_angstrom": [[5.554, 1.892, 6.185], [6.562, 4.452, 5.677], [10.26, 9.547, 7.623], [0.335, 1.472, 8.741], [4.855, 10.169, 7.55], [3.696, 0.195, 5.209], [6.6, 3.97, 12.13], [0.95, 10.071, 5.296], [1.126, 9.19, 12.859], [6.982, 8.707, 7.651], [5.445, 3.518, 6.48], [3.5, 9.87, 14.697], [4.585, 0.923, 11.506], [2.313, 3.588, 6.113], [0.058, 5.784, 7.888], [3.572, 6.978, 9.467], [2.914, 5.605, 12.092], [0.138, 5.9, 6.274], [1.889, 1.726, 8.345], [3.987, 6.847, 12.205], [4.656, 7.613, 8.455], [1.983, 7.018, 9.085], [3.728, 8.278, 14.979], [8.777, 10.553, 15.484], [2.177, 0.62, 5.669], [10.296, 10.442, 8.951], [7.902, 1.985, 13.567], [2.046, 1.071, 12.162], [7.965, 3.452, 9.23], [8.821, 9.131, 5.592], [3.919, 3.954, 6.022], [5.776, 3.847, 8.069], [0.394, 7.495, 5.924], [2.238, 0.575, 7.278], [6.264, 9.827, 5.409], [5.974, 0.171, 11.004], [7.304, 8.705, 6.037], [3.137, 1.61, 11.159], [0.765, 5.926, 9.339], [9.345, 8.371, 11.695], [8.736, 0.577, 9.259], [6.603, 5.674, 10.106], [3.768, 7.753, 10.879], [2.897, 4.628, 10.778], [7.601, 5.665, 6.12], [6.919, 4.729, 8.873], [8.216, 1.998, 9.946], [6.65, 10.317, 12.39], [7.612, 5.646, 7.742], [3.894, 5.391, 9.723], [9.173, 5.46, 5.673], [9.493, 0.219, 12.624], [2.057, 3.175, 7.661], [10.387, 9.056, 6.08], [0.392, 9.838, 10.313], [5.102, 0.3, 6.066], [6.679, 5.465, 11.725], [5.566, 8.991, 8.415], [1.462, 4.596, 10.018], [-0.072, 9.56, 11.872], [9.329, 1.878, 12.746], [7.103, 7.134, 5.582], [5.51, 6.402, 12.364], [1.957, 2.213, 5.247], [9.552, 6.782, 11.889], [1.336, 4.87, 5.763], [5.809, 9.518, 9.915], [8.098, 6.11, 12.235], [3.416, 3.214, 11.304], [10.163, 6.32, 10.451], [2.849, 1.422, 9.587], [6.729, 1.531, 10.484], [2.185, 0.879, 20.478], [9.094, 7.437, 18.84], [7.106, 10.364, 17.813], [0.529, 7.654, 23.067], [0.114, 5.603, 16.393], [7.49, 2.227, 20.917], [7.529, 6.289, 24.543], [9.28, 4.989, 24.172], [4.032, 2.405, 23.07], [4.032, 6.286, 24.539], [9.313, 0.873, 20.463], [2.47, 9.539, 19.483], [0.513, 3.677, 15.162], [7.347, 3.504, 19.224], [5.778, 10.238, 24.169], [5.782, 4.993, 24.17], [1.212, 7.291, 18.072], [4.071, 8.405, 19.002], [5.778, 8.766, 22.777], [0.536, 2.292, 20.723], [0.528, 2.404, 23.071], [9.08, 2.208, 18.859], [0.528, 9.094, 24.592], [7.527, 1.036, 24.546], [5.947, 6.173, 20.487], [0.562, 3.241, 18.744], [9.277, 10.24, 24.17], [2.28, 3.515, 22.785], [9.28, 3.516, 22.784], [7.526, 9.095, 24.589], [4.033, 3.846, 24.596], [5.801, 2.028, 18.824], [0.186, 2.74, 16.841], [4.036, 1.739, 20.908], [0.315, 7.472, 20.913], [4.026, 1.036, 24.542], [9.28, 8.765, 22.78], [2.279, 8.767, 22.78], [7.626, 4.951, 20.507], [7.529, 7.654, 23.064], [4.056, 3.282, 18.35], [2.339, 2.086, 18.872], [4.028, 7.654, 23.065], [2.28, 4.989, 24.172], [3.828, 6.792, 17.697], [0.53, 6.285, 24.54], [7.447, 7.54, 20.901], [5.887, 0.884, 20.541], [0.804, 10.528, 15.216], [6.11, 10.49, 15.155], [5.85, 6.201, 16.748], [8.011, 6.931, 16.393], [7.53, 3.846, 24.596], [9.951, 4.882, 19.073], [9.277, 6.237, 22.584], [7.668, 10.229, 20.708], [7.53, 2.403, 23.072], [5.077, 7.624, 15.537], [0.529, 3.843, 24.599], [2.272, 0.988, 22.585], [8.979, 4.239, 14.837], [2.279, 6.238, 22.585], [9.275, 0.987, 22.586], [0.488, 8.655, 19.448], [4.029, 9.094, 24.593], [5.776, 0.988, 22.585], [7.522, 8.874, 19.228], [5.33, 4.467, 19.478], [0.526, 1.035, 24.544], [5.781, 6.238, 22.582], [5.782, 3.516, 22.782], [2.278, 10.241, 24.17], [7.59, 4.868, 17.695], [2.19, 6.084, 17.012], [6.144, 7.29, 18.614], [2.042, 0.536, 14.155], [2.35, 7.623, 15.606], [7.729, 10.012, 14.146], [2.292, 2.31, 14.764], [7.936, 8.256, 14.107], [4.272, 1.984, 16.794], [0.48, 10.263, 20.789], [10.345, 6.468, 13.261], [9.16, 6.03, 17.538], [7.208, 3.398, 15.014], [1.342, 7.533, 13.859], [9.169, 2.365, 11.215], [5.463, 9.604, 19.799], [6.066, 2.224, 12.565], [4.468, 9.703, 17.373], [3.452, 7.673, 13.453], [9.431, 9.954, 18.846], [8.802, 0.952, 17.211], [5.58, 0.551, 16.847], [4.249, 7.334, 20.715], [2.223, 4.516, 18.226], [0.039, 2.541, 13.525], [6.605, 5.227, 15.076], [7.293, 2.337, 16.524], [3.862, 3.392, 15.296], [5.506, 2.827, 14.336], [4.667, 4.517, 16.823], [2.237, 4.84, 15.43], [9.252, 6.169, 20.626], [8.337, 6.291, 14.423]]}, "run_times": ["melt and quench of 2 cells with the learned potential PET-MAD, 64 runs (177 atoms): 2,523 to 6,088 s each on 4 vCPUs (AMD EPYC, Intel Xeon).", "r²SCAN relaxation, 128 runs (177 atoms): 108 to 919 s each on 16 vCPUs (AMD EPYC, Intel Xeon).", "HSE06 single point, 4 runs (177 atoms): 481 to 632 s each on 16 vCPUs (AMD EPYC)."]}